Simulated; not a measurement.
{"formula": "BaTb2S4", "space_group": "Pnma", "property": "point defect", "of": {"defect": "Tb on Ba's site"}, "method": {"name": "DD-RSH-CAM supercell at one k-point, with the atoms held where r²SCAN+rVV10 left them after a search in PBEsol, and corrected for its size, with the 4f electrons of Tb held in the core, as many as Tb³⁺ has", "program": "VASP 6.6.1, with our DFT code for the band gap and the permittivities, and pydefect 0.10.1 for the correction", "known_error": "This sort of defect wasn't checked systematically, but donors' levels deeper than 0.1 eV were 0.4 eV from measured ones on average, and anion vacancies' 0.2 eV; any level at which the 4f shell of Tb gains or loses an electron is missing, and so is any charge that needs one."}, "notes": ["Charges from +1 to −1 were calculated, in a supercell of 84 atoms whose images lie 12.1 Å apart. There, at one mean-value k-point, away from Γ, VASP relaxed ten defect structures with PBEsol, and then, with r²SCAN+rVV10, the best at each charge that the defect held. A relaxation stops, often at its first step in the second functional, once it is predicted to gain under 4 meV more in the first or 8 meV in the second, and that gain is counted. One that runs out of steps may have up to 50 meV left. The size correction (after Kumagai and Oba) uses a static permittivity of 13.7 to 15.5 by axis.", "VASP then ran DD-RSH-CAM on two of the defect's structures and on the perfect cell, with the atoms held. Those are the states that were stable in r²SCAN or might become so, and the hybrid hasn't tested any other charge. The valence-band top is the perfect cell's highest level, moved by r²SCAN's step from its k-point to the true top, and the gap of 3.0 eV is DD-RSH-CAM's by our DFT code. The 4f electrons of Tb are held in the core, so any band edge, level or trapping that they would bring is left out. DD-RSH-CAM's share of exact exchange falls from 100% at short range to 18% at long range, which is the inverse of the crystal's electronic permittivity, and is half way between at 0.4 Å.", "The remaining notes are on the crystal's structure and ground state.", "Tb is calculated as trivalent, with its 4f electrons held in the core, so their moment and levels are left out. Its PAW file is pslibrary's, regenerated with an added f projector that was set by agreement with VASP.", "The gap in r²SCAN+rVV10 is usually too narrow, but the 4f levels that are left out, above all Pr's and Tb's, can really lie inside a wide gap, and make the real one narrower still."], "caution": "Some of these results are doubtful; see the notes after them.", "structure": {"cell": {"a": 12.22, "b": 4.044, "c": 14.525}, "sites": [["Ba", "4c", 0.2432, 0.25, 0.1614], ["Tb", "4c", 0.0697, 0.25, 0.392], ["Tb", "4c", 0.0781, 0.25, 0.8979], ["S", "4c", 0.0808, 0.25, 0.5781], ["S", "4c", 0.2916, 0.25, 0.8345], ["S", "4c", 0.3737, 0.25, 0.5229], ["S", "4c", 0.4791, 0.25, 0.2827]], "relaxed_in": "r²SCAN+rVV10", "starting_structure": "a calculated one from the Materials Project"}, "values": {"stable_charges": null, "transition_levels": null}, "ground_state": {"method": "r²SCAN+rVV10", "program": "our DFT code", "energy_above_hull_meV_per_atom": 0, "magnetic_order_without_4f_moments": "none"}, "notes_on_the_results": {"notes": ["Its levels in DD-RSH-CAM aren't settled, since at a charge of 0 a carrier has a wide orbital, which in so small a cell gains up to 0.2 eV too much by exchange with itself.", "Counting from the valence-band top, the study from r²SCAN+rVV10's energies, in HSE06's gap of 2.6 eV, has (+1/0) shallow, about 0.032 eV from the conduction-band bottom by a hydrogen-like model.", "These further numbers aren't settled. By DD-RSH-CAM's own states, at +1 and 0, (+1/0) lies 0.12 eV below the conduction-band bottom. The energy of so spread an electron depends on the cell. At its one k-point, the perfect crystal's lowest empty level lies 0.29 eV above the conduction-band bottom, and the electron gains up to 0.25 eV by exchange with itself."]}, "run_times": {"this_property": ["Our DFT code, r²SCAN DFPT permittivity and Born charges with their ground state (28 atoms, 24 k-points, 160-point k-mesh for the field's response in a reduced basis): 13 min on 16 vCPUs (AMD EPYC).", "Our DFT code, RPA@r²SCAN dielectric matrix at one q-point with its ground state (28 atoms, 2 k-points, 2,995 empty bands, 100 eV screening cutoff): 4.3 min on 16 vCPUs (Intel Xeon).", "Our DFT code, DD-RSH-CAM single point (28 atoms, 12 k-points): 2.9 min on 32 vCPUs (Intel Xeon).", "Our DFT code, r²SCAN single point (28 atoms, 12 k-points): 29 s on 4 vCPUs (Intel Xeon).", "Our DFT code, r²SCAN single point (28 atoms, 81 k-points): 12 s on 16 vCPUs (Intel Xeon).", "Our DFT code, r²SCAN single point with band energies (28 atoms, 12 k-points, bands at 45 k-points): 22 s on 16 vCPUs (Intel Xeon).", "Our DFT code, r²SCAN single point with band energies, 2 runs (28 atoms, bands at 4 k-points): 35 s (24 k-points) and 40 s (12 k-points) on 4 vCPUs (Intel Xeon).", "Our DFT code, HSE06 single point (28 atoms, 12 k-points): 2.6 min on 32 vCPUs (Intel Xeon).", "Our DFT code, r²SCAN DFPT Γ-point phonons, permittivity and Born charges with their ground state (28 atoms, 24 k-points, 160-point k-mesh for the field's response in a reduced basis): 34 min on 16 vCPUs (Intel Xeon).", "pydefect, finite-size charge corrections, 11 runs: 2 to 3 s each on 4 vCPUs (AMD EPYC), summing to 28 s.", "Its runs, timed or not, include those on the perfect crystal, and the semilocal search for the defect's structures."]}}